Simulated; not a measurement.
{"formula": "CuAg2Au", "space_group": "I4/mmm", "property": "orbital make-up of the electronic states", "method": {"name": "r²SCAN, with Löwdin's projections of the states", "program": "our DFT code", "known_error": "In our tests on 61 crystals, our DFT code and VASP agreed within 0.05 eV on a centre and 1 point on a share nine times in ten, but another choice of orbitals often changes a share by 10 to 60% of itself, and typically moves a centre by 0.1 eV, or by 0.3 for an early metal's d and 0.7 for a metal's p."}, "notes": ["Our DFT code projects the states on free atoms' orbitals, made orthogonal by Löwdin's method, and our own script averages over energy, so counts and shares are approximate.", "A shell's centre is the mean energy of the middle 80% of its filled states, over all its element's atoms, and its marks are the means around their 10% and 90% points. Its count includes its share of the bonds, so a formally empty shell has one too.", "Energies are from the Fermi level, and states are counted down to −12 eV. A shell may have gaps between its marks, so its centre is a mean and needn't be a level. Weight in a distant band can pull a mark far out, and the centre too.", "Densities of states are of both spins, and are converged to about 5%, except beside narrow peaks and in dips. Those at the Fermi level are averaged over about 0.1 eV, so beside a steep edge they take in its tail.", "These states are calculated without spin–orbit coupling, which would split Au 5d."], "caution": "Some of these results are doubtful; see the notes after them.", "structure": {"cell": {"a": 4.081, "c": 15.264}, "sites": [["Cu", "4d", 0, 0.5, 0.25], ["Ag", "4c", 0, 0.5, 0], ["Ag", "4e", 0, 0, 0.1348], ["Au", "4e", 0, 0, 0.3621]], "relaxed_in": "r²SCAN", "starting_structure": "a calculated one from the Alexandria database"}, "values": {"filled_shells": {"Cu 3d": {"electrons_per_atom": 9.8, "centre_eV": -2.5, "lower_mark_eV": -4.4, "upper_mark_eV": -1.9}, "Ag 4d": {"electrons_per_atom": 9.9, "centre_eV": -4.81, "lower_mark_eV": -6.3, "upper_mark_eV": -3.2}, "Au 5d": {"electrons_per_atom": 9.8, "centre_eV": -4.65, "lower_mark_eV": -6.2, "upper_mark_eV": -2.6}}, "states_at_the_fermi_level_per_eV_per_atom": 0.27, "mean_states_per_eV_per_atom_in_ranges_from_the_fermi_level": {"−1.5 to 0 eV": 0.27, "−0.3 to 0 eV": 0.27, "0 to 0.3 eV": 0.26, "0 to 1.5 eV": 0.25}, "shares_at_the_fermi_level_percent": {"Cu 3d": 9, "Ag 4d": 8, "Au 5d": 6, "the rest": 77}, "states_at_the_fermi_level_per_eV_per_atom_of_its_element": {"Cu 3d": 0.094, "Ag 4d": 0.044, "Au 5d": 0.068}}, "ground_state": {"method": "r²SCAN", "program": "our DFT code", "energy_above_hull_meV_per_atom": 27, "magnetic_order": "none"}, "notes_on_the_results": {"notes": ["Within 1.5 eV of the Fermi level the density of states, per eV and atom and averaged over about 0.1 eV, is highest (0.33) at the lower end of that range. Within 1.5 eV of the Fermi level it is lowest (0.23) at +1.10 eV.", "The rest of the states lies in shells that aren't named, such as most elements' outer s, or in no orbital, as between the atoms. At the Fermi level it is so large that the named shells are a poor description. Most metals' empty p shells aren't projected on, so their neighbours' counts and shares take in part of that weight."]}, "run_times": {"this_property": ["Our DFT code, r²SCAN single point with density of states (8 atoms, 9×9×9 k-mesh, 17×17×17 k-mesh for the density of states): 23 s on 16 vCPUs (AMD EPYC)."]}}